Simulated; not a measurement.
{"formula": "Ba4Fe2WMoO12", "space_group": "C2", "property": "lattice thermal conductivity", "of": {"temperature_K": 300}, "method": {"name": "the phonons' Boltzmann equation with three-phonon, four-phonon and isotope scattering but none by spins, and wave-like tunnelling between branches, on forces from r²SCAN+U", "program": "The DFT code, phono3py 4.13 and FourPhonon 1.3, with our own scripts for the force constants", "known_error": "Our test against measurement left out runs that failed such a check."}, "notes": ["W and Mo are ordered here on sites with like surroundings, over which a real sample may mix them at random. The conductivity is the ordered model's. Scattering by disorder is left out, so the disordered alloy's may be several times lower, above all where it mixes unlike masses.", "The forces are those of the antiferromagnetic state that was calculated, at 0 K. Heat that the spins carry is left out, and so is their scattering of phonons. That scattering would lower the lattice's part, above all where the spins are disordered. In our test at 300 K, MnF₂, MnO and MnTe, and NiO and Fe₂O₃ with a U, came out at 0.7 to 1.4 times their measured conductivities, but Cr₂O₃ at 3.4 times.", "An element's sites are numbered in the order in which the structure lists them.", "Wavevectors q are in the reciprocal axes of the conventional cell.", "The values leave out spin–orbit coupling.", "The remaining notes are on the crystal's structure and ground state.", "In our tests on oxides, the gap in r²SCAN with a U missed measured ones by 0.5 eV on average, and was about as often too wide as too narrow.", "r²SCAN+U can choose the wrong magnetic order, or give one to a crystal that really has none.", "With a U, an order of the d orbitals can distort a crystal far more than it really does."], "caution": "Some of these results are doubtful; see the notes after them.", "values": {"conductivity_W_per_m_K": null}, "structure": {"cell": {"a": 10.036, "b": 5.736, "c": 10.038, "beta": 110.34}, "sites": [["Ba", "4c", 0.1253, 0, 0.3761], ["Ba", "4c", 0.1248, 0.4944, 0.874], ["Fe", "4c", 0.2499, 0.4974, 0.2505], ["W", "2a", 0, 0.9923, 0], ["Mo", "2b", 0, 0.5016, 0.5], ["O", "4c", 0.1164, 0.5069, 0.3829], ["O", "4c", 0.1167, 0.988, 0.8831], ["O", "4c", 0.1185, 0.2245, 0.1185], ["O", "4c", 0.1187, 0.2706, 0.6182], ["O", "4c", 0.1201, 0.747, 0.6195], ["O", "4c", 0.1199, 0.7485, 0.1195]], "relaxed_in": "r²SCAN+U (U = 2.5 eV on Fe, 3 eV on W and 2.7 eV on Mo)", "starting_structure": "a calculated one from the Alexandria database"}, "ground_state": {"method": "r²SCAN+U", "program": "dft", "energy_above_hull_meV_per_atom": 0, "magnetic_order": "antiferromagnetic"}, "notes_on_the_results": {"notes": ["Those differ slightly, which adds to the error of any difference between the runs, and can by itself fail a check.", "The conductivity isn't settled, since the fitted force constants miss the cubic forces by 28.0%, where the limit is 25%. That is a failure of the fit, which in a magnet or a metal can come of the electrons changing their state as the atoms move.", "The solution itself came to 4.16 W/(m K), as a mean over directions. That and the figures below may be far off, and count as no values. The force constants were fitted to the forces in 70 randomly displaced supercells, with Born charges found by perturbation theory with PBEsol+U, on the crystal as relaxed in that, with a U of 3.5 eV on Fe, 4.38 eV on Mo and 6.2 eV on W.", "By direction, the solution came to 4.05 W/(m K) along a, 4.32 along b and 4.00 along c, and its principal values are 3.91, 4.26 and 4.32. The lowest lies 31° from c.", "The heat capacity is 2.50 MJ/(m³ K). In displacements as large as classical thermal motion's, the cubic forces are 17% of the harmonic ones. The strongest bonds set that figure, which says little of a loosely held atom. Over all the modes, most of which carry little heat, the phonons' widths are on average 1.9% of their frequencies. Four-phonon collisions make 5% of the scattering of those that carry the heat.", "Half of the heat is carried by phonons below 60 cm⁻¹, and nine tenths below 182, in a spectrum that reaches 802 and whose widest gap runs from 736 to 789. Half is carried by free paths of over 25 nm, in modes that hold 0.87% of the heat capacity. Half is carried by phonons that are faster than 2.6 km/s, and half by those that live longer than 9.3 ps. These medians follow whichever modes still carry the heat, so more scattering can raise them.", "By frequency, in steps of 50 cm⁻¹ from zero, the shares of the heat are 37, 39, 8, 7, 2, 1 and 1%, with 4% above 350. By branch, counted from the lowest at each wavevector, the first 6 carry 18, 22, 24, 3, 5 and 2%, and the other 54 together 26%.", "These are the 8 modes with the largest shares of the heat on this mesh of 350 wavevectors, each with its number of equivalent wavevectors, its frequency, speed and lifetime, and their joint share: branch 3 at q = (0, 0, 1/5), ×2, 40 cm⁻¹, 5.5 km/s, 37 ps, 4.3%; branch 3 at q = (1/5, 0, 0), ×2, 40 cm⁻¹, 5.5 km/s, 32 ps, 3.6%; branch 3 at q = (0, 1/7, 0), ×2, 47 cm⁻¹, 5.4 km/s, 23 ps, 3.3%; branch 3 at q = (1/5, 1/7, −1/5), ×4, 63 cm⁻¹, 4.9 km/s, 15 ps, 2.7%; branch 3 at q = (1/5, 1/7, 0), ×4, 59 cm⁻¹, 5.0 km/s, 14 ps, 2.6%; branch 3 at q = (0, 1/7, 1/5), ×4, 59 cm⁻¹, 4.9 km/s, 13 ps, 2.4%; branch 1 at q = (1/5, 0, −1/5), ×2, 25 cm⁻¹, 3.2 km/s, 45 ps, 1.9%; branch 2 at q = (0, 1/7, 0), ×2, 26 cm⁻¹, 3.1 km/s, 37 ps, 1.8%. The modes nearest Γ also stand for the longer waves that the mesh misses, so their shares, and those of the lowest frequencies, depend on the mesh.", "It would be 5% higher without four-phonon scattering, 1% higher with one isotope of each element, and the same by relaxation times. Tunnelling between modes gives 10% of it, or 0.41 W/(m K), which is left out of the shares of the heat above. Our own correction for the longest sound waves, which phono3py's mesh samples poorly, gives 14% of the conductivity. In grains of 100 nm, whose walls scatter every phonon, it is 3.09 W/(m K), or 74% as much. That includes 0.41 W/(m K) of tunnelling, which was calculated again with the walls' scattering added to the modes' widths. Of the heat in those grains, tunnelling aside, half is carried below 72 cm⁻¹ and nine tenths below 233, and the lowest three branches carry 53%. With tunnelling, the conductivity within such a grain is 3.07 W/(m K) along a, 3.25 along b and 2.88 along c. Tunnelling isn't calculated again for the mean values without four-phonon scattering and with one isotope of each element, but is held at 0.41 W/(m K).", "By the fitted force constants, the lowest optical mode at Γ is 73 cm⁻¹, moving the atoms mostly along a, with 65% of its kinetic energy on Ba (40% on Ba1 and 25% on Ba2), 15% on W and 11% on O; and the lowest mode of the waves that double the cell, at q = (0, 0, 1/2), is 45 cm⁻¹, moving the atoms mostly along a, with 52% of its kinetic energy on Ba (48% on Ba2), 28% on W and 13% on O. A mode can be low because its atoms are heavy, so these shares needn't show which atom is held most loosely.", "A separate calculation of its harmonic spectrum, by frozen waves, found no imaginary mode at its own wavevectors.", "The remaining notes are on the crystal's structure and ground state.", "The crystal's relaxation began in space group R-3m with 20 atoms in the primitive cell, and didn't keep that symmetry."]}, "run_times": {"this_property": ["Drawing of randomly displaced supercells: 6 s on 4 vCPUs (Intel Xeon).", "r²SCAN+U single point, 71 runs (spin-polarised): from 3.4 min (160 atoms, 3 k-points) to 32 min (200 atoms, 4 k-points) on 16 vCPUs, summing to 13 h.", "r²SCAN+U single point, with its SCF unconverged, 3 runs (spin-polarised): from 56 min (120 atoms, 6 k-points) to 65 min (120 atoms, 2×2×2 k-mesh) on 16 vCPUs (Intel Xeon), summing to 3.0 h.", "r²SCAN+U single point, 3 runs (spin-polarised): from 86 min (120 atoms, 6 k-points) to 1.8 h (160 atoms, 4 k-points) on 32 vCPUs (Intel Xeon), summing to 4.8 h.", "PBEsol+U single point, 2 runs (40 atoms, 16 k-points, spin-polarised): 70 s to 1.8 min each on 4 vCPUs (Intel Xeon).", "PBEsol+U search for the lowest filling of the orbitals (40 atoms, 9 k-points, spin-polarised, light settings): 6.8 min on 4 vCPUs (Intel Xeon).", "PBEsol+U relaxation, 2 runs (40 atoms, spin-polarised): 75 s (16 k-points, 9 steps) and 3.6 min (80 k-points, 2 steps) on 16 vCPUs (Intel Xeon).", "PBEsol+U single point with band energies, 3 runs (40 atoms, 80 k-points, spin-polarised): from 59 s (bands at 10 k-points) to 5.4 min (bands at 72 k-points) on 16 vCPUs (Intel Xeon), summing to 8.1 min.", "PBEsol+U DFPT permittivity and Born charges with their ground state (40 atoms, 48 k-points, 64-point k-mesh for the field's response in a reduced basis, spin-polarised): 16 min on 32 vCPUs (Intel Xeon).", "phono3py and FourPhonon, phonon Boltzmann transport with three-phonon scattering and randomly sampled four-phonon processes, after a fit of force constants to given forces (20 atoms, 350 three-phonon q-points): 11 min on 16 vCPUs (AMD EPYC).", "Together these used 417 vCPU-hours."]}}